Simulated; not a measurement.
{"series": "W adatoms on Ta(110), with a pseudomorphic cap beneath them", "what_changes": "the cap", "about": "These values are gathered from the members' own records, and the series may have further members that aren't given here. A pair of members is compared in the methods that have both. The methods disagree on it if two put it in opposite orders, each by more than any stated margin, and it's otherwise too close to tell if one is within that margin. Signs are counted likewise. A percentage is null where the mean size is within the margin. Agreement between methods doesn't show that they're right.", "quantities": [{"quantity": "barrier for hopping, in the easiest direction, in eV", "methods_and_checks": [{"for": ["none"], "about": "Plane-wave PAW in the DFT code. Sites and paths were searched on a learned potential that was corrected to each member's first method, and were converged in every semilocal one, while any hybrid's values are single points. A barrier for hopping is the highest saddle on the lowest route that was found from the adatom's lowest site to a copy of it, less that site's energy. On flat faces, mostly of metals, r²SCAN+rVV10's barriers have a median error of 26% against 87 measurements, which misses our mark of 20%."}, {"for": ["1 Ti layer", "2 Ti layers", "1 Nb layer", "2 Nb layers", "1 Mo layer", "2 Mo layers", "1 W layer", "2 W layers"], "about": "Plane-wave PAW in the DFT code. Sites and paths were searched on a learned potential that was corrected to each member's first method, and were converged in every semilocal one, while any hybrid's values are single points. A barrier for hopping is the highest saddle on the lowest route that was found from the adatom's lowest site to a copy of it, less that site's energy. On flat faces, mostly of metals, r²SCAN+rVV10's barriers have a median error of 26% against 87 measurements, which misses our mark of 20%. No strained, capped, alloyed or partly covered metal was among them."}], "members": [{"member": "none", "r²SCAN+rVV10": 0.787, "PBEsol": 0.786, "RPBE": 0.766}, {"member": "1 Ti layer", "note": "Its own record lists a doubt.", "PBEsol": 0.573, "r²SCAN+rVV10": 0.445, "RPBE": 0.443}, {"member": "2 Ti layers", "note": "Its own record lists a doubt.", "PBEsol": 0.485, "r²SCAN+rVV10": 0.237, "RPBE": 0.271}, {"member": "1 Nb layer", "r²SCAN+rVV10": 0.57, "PBEsol": 0.584, "RPBE": 0.547}, {"member": "2 Nb layers", "r²SCAN+rVV10": 0.514, "PBEsol": 0.54, "RPBE": 0.488}, {"member": "1 Mo layer", "r²SCAN+rVV10": 0.766, "PBEsol": 0.783, "RPBE": 0.717}, {"member": "2 Mo layers", "r²SCAN+rVV10": 0.817, "PBEsol": 0.842, "RPBE": 0.786}, {"member": "1 W layer", "r²SCAN+rVV10": 1.197, "PBEsol": 1.208, "RPBE": 1.125}, {"member": "2 W layers", "r²SCAN+rVV10": 1.026, "PBEsol": 1.023, "RPBE": 0.981}], "agreement": {"margin": 0.02, "all methods": {"on_each_member's_sign": {"agree": 9, "disagree": 0}, "on_each_pair's_order": {"agree": 32, "disagree": 1, "too_close_to_tell": 3}}, "PBEsol against r²SCAN+rVV10": {"on_each_member's_sign": {"agree": 9, "disagree": 0}, "on_each_pair's_order": {"agree": 33, "disagree": 1, "too_close_to_tell": 2}, "mean_difference": 0.0517, "mean_absolute_difference_as_percent_of_the_mean_size": 7.4, "mean_absolute_difference_in_changes_between_members_as_percent_of_their_mean_size": 22.4}, "RPBE against r²SCAN+rVV10": {"on_each_member's_sign": {"agree": 9, "disagree": 0}, "on_each_pair's_order": {"agree": 35, "disagree": 0, "too_close_to_tell": 1}, "mean_difference": -0.0261, "mean_absolute_difference_as_percent_of_the_mean_size": 4.8, "mean_absolute_difference_in_changes_between_members_as_percent_of_their_mean_size": 9.7}}}, {"quantity": "adsorption energy, in eV", "methods_and_checks": ["Plane-wave PAW in the DFT code. Sites and paths were searched on a learned potential that was corrected to each member's first method, and were converged in every semilocal one, while any hybrid's values are single points. An adsorption energy is from the clean slab and the free atom, and is negative where the atom binds. Against 26 measured adsorption energies of metal atoms, nearly all on metals, r²SCAN+rVV10's median error is 26% (0.53 eV; always guessing the measured median gives 15%), and it binds too strongly in 21. That misses our mark of 10%."], "members": [{"member": "none", "r²SCAN+rVV10": -6.522, "PBEsol": -7.301, "RPBE": -6.113}, {"member": "1 Ti layer", "note": "Its own record lists a doubt.", "PBEsol": -6.691, "r²SCAN+rVV10": -5.411, "RPBE": -5.219}, {"member": "2 Ti layers", "note": "Its own record lists a doubt.", "PBEsol": -6.664, "r²SCAN+rVV10": -5.63, "RPBE": -5.297}, {"member": "1 Nb layer", "r²SCAN+rVV10": -5.87, "PBEsol": -6.723, "RPBE": -5.562}, {"member": "2 Nb layers", "r²SCAN+rVV10": -5.865, "PBEsol": -6.743, "RPBE": -5.532}, {"member": "1 Mo layer", "r²SCAN+rVV10": -6.315, "PBEsol": -7.172, "RPBE": -5.922}, {"member": "2 Mo layers", "r²SCAN+rVV10": -6.344, "PBEsol": -7.231, "RPBE": -5.954}, {"member": "1 Ru layer", "note": "Its own record lists a doubt, and the adatom is only metastable on the surface. A rearranged structure has an adsorption energy of -8.37 eV in PBEsol.", "PBEsol": -8.18, "r²SCAN+rVV10": -7.147, "RPBE": -6.597}, {"member": "2 Ru layers", "note": "Its own record lists a doubt, and the adatom is only metastable on the surface. A rearranged structure has an adsorption energy of -8.97 eV in PBEsol. In PBEsol and r²SCAN+rVV10 its slab has a lower, reconstructed top layer, from which any adsorption energy counts.", "PBEsol": -8.493, "RPBE": -6.918}, {"member": "1 W layer", "r²SCAN+rVV10": -6.92, "PBEsol": -7.7, "RPBE": -6.462}, {"member": "2 W layers", "r²SCAN+rVV10": -6.763, "PBEsol": -7.535, "RPBE": -6.324}], "agreement": {"margin": 0.02, "all methods": {"on_each_member's_sign": {"agree": 11, "disagree": 0}, "on_each_pair's_order": {"agree": 53, "disagree": 1, "too_close_to_tell": 1}}, "RPBE against PBEsol": {"on_each_member's_sign": {"agree": 11, "disagree": 0}, "on_each_pair's_order": {"agree": 53, "disagree": 1, "too_close_to_tell": 1}, "mean_difference": 1.32, "mean_absolute_difference_as_percent_of_the_mean_size": 18.1, "mean_absolute_difference_in_changes_between_members_as_percent_of_their_mean_size": 24.3}, "r²SCAN+rVV10 against PBEsol": {"on_each_member's_sign": {"agree": 10, "disagree": 0}, "on_each_pair's_order": {"agree": 43, "disagree": 1, "too_close_to_tell": 1}, "mean_difference": 0.915, "mean_absolute_difference_as_percent_of_the_mean_size": 12.7, "mean_absolute_difference_in_changes_between_members_as_percent_of_their_mean_size": 29.2}}}, {"quantity": "barrier for exchange with a surface atom, in eV", "methods_and_checks": ["Plane-wave PAW in the DFT code. Sites and paths were searched on a learned potential that was corrected to each member's first method, and were converged in every semilocal one, while any hybrid's values are single points. In an exchange the adatom takes a surface atom's place, and that atom becomes the adatom. On flat faces, mostly of metals, r²SCAN+rVV10's barriers have a median error of 26% against 87 measurements, which misses our mark of 20%. No strained, capped, alloyed or partly covered metal was among them."], "members": [{"member": "1 Ti layer", "note": "Its own record lists a doubt.", "PBEsol": 0.553, "r²SCAN+rVV10": 0.84, "RPBE": 0.794}, {"member": "2 Ti layers", "note": "Its own record lists a doubt.", "PBEsol": 0.689, "RPBE": 0.92}, {"member": "1 Mo layer", "r²SCAN+rVV10": 1.081, "PBEsol": 1.055, "RPBE": 1.06}], "agreement": {"margin": 0.02, "all methods": {"on_each_member's_sign": {"agree": 3, "disagree": 0}, "on_each_pair's_order": {"agree": 3, "disagree": 0}}, "RPBE against PBEsol": {"on_each_member's_sign": {"agree": 3, "disagree": 0}, "on_each_pair's_order": {"agree": 3, "disagree": 0}, "mean_difference": 0.159, "mean_absolute_difference_as_percent_of_the_mean_size": 20.8, "mean_absolute_difference_in_changes_between_members_as_percent_of_their_mean_size": 47.0}, "r²SCAN+rVV10 against PBEsol": {"on_each_member's_sign": {"agree": 2, "disagree": 0}, "on_each_pair's_order": {"agree": 1, "disagree": 0}, "mean_difference": 0.156, "mean_absolute_difference_as_percent_of_the_mean_size": 19.5, "mean_absolute_difference_in_changes_between_members_as_percent_of_their_mean_size": 52.0}}}]}